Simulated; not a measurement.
{"formula": "Cs8Sb2Te", "space_group": "Immm", "property": "band gap under pressure", "method": {"name": "r²SCAN+rVV10, from cells of slightly less and more volume with the shape and atoms relaxed, at 0 K", "program": "dft", "known_error": "In our tests of r²SCAN on nine mostly stiff crystals without moments, the gap's dE/d ln V was on average 1.0 eV from the measured one and its dE/dP 7 meV per GPa, though a soft crystal's error per GPa can be many times that."}, "notes": ["The slopes leave out spin–orbit coupling, which can change them.", "The remaining notes are on the crystal's structure and ground state.", "Without spin–orbit coupling, a narrow gap in r²SCAN+rVV10 of a compound of Sb, Te, Hg or Tl can be too wide as well as too narrow."], "caution": "Some of these results are doubtful; see the notes after them.", "values": {"gap_slope_with_pressure_meV_per_GPa": 75.7, "gap_slope_with_log_volume_eV": -0.92, "least_direct_gap_slope_with_log_volume_eV": -1.52, "hydrostatic_bulk_modulus_GPa": 12.1}, "structure": {"cell": {"a": 6.312, "b": 9.122, "c": 18.987}, "sites": [["Cs", "4g", 0, 0.2759, 0], ["Cs", "4i", 0, 0, 0.1774], ["Cs", "8l", 0, 0.2332, 0.3476], ["Sb", "4j", 0.5, 0, 0.3184], ["Te", "2b", 0, 0.5, 0.5]], "relaxed_in": "r²SCAN+rVV10", "starting_structure": "a calculated one from the Alexandria database"}, "ground_state": {"method": "r²SCAN+rVV10", "program": "dft", "energy_above_hull_meV_per_atom": 5, "band_gap_eV": 0.78, "band_gap_with_spin_orbit_eV": 0.73, "magnetic_order": "none"}, "notes_on_the_results": {"notes": ["With 2% less and more volume (steps of 0.02 in ln V), and the shape and atoms relaxed, the pressure changes by +0.25 and −0.23 GPa, which is a bulk modulus of 12.1 GPa. Each 1% of volume changes a by 0.31%, b by 0.25% and c by 0.45%.", "The r²SCAN+rVV10 gap changes by +17 meV when squeezed and by −19 meV when stretched, so dE/d ln V is −0.92 eV and dE/dP is 75.7 meV per GPa.", "The least direct gap changes by +30 meV when squeezed and by −31 meV when stretched, so its dE/d ln V is −1.52 eV and its dE/dP is 125.5 meV per GPa.", "Its elastic constants didn't settle whether the structure is mechanically stable, and these results are for it with its symmetry kept.", "A slope of under 1 eV in the volume is within the method's error, so even its sign is unsure."]}, "run_times": {"this_property": ["r²SCAN+rVV10 relaxation in a fixed cell, 6 runs (11 atoms, 64 k-points): from 4 s (1 step) to 22 s (3 steps) on 16 vCPUs, summing to 70 s.", "r²SCAN+rVV10 single point with band energies, 3 runs (11 atoms, 48 k-points, bands at 27 k-points): 5 to 13 s each on 16 vCPUs, summing to 23 s.", "Together these used 25 vCPU-minutes."]}}